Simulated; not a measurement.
{"formula": "La3InC", "space_group": "Pm-3m", "property": "surface energy and work function", "of": {"face": "(1 0 0)", "terminations": ["LaIn, with La2C at 2.63 Å beneath it as cut", "La2C, with LaIn at 2.62 Å beneath it as cut"]}, "method": {"name": "r²SCAN on a slab", "program": "dft", "known_error": "In our r²SCAN tests, work functions were 0.2 eV too low on average and up to 0.7 (37 faces of 16 crystals), and five elements' mean surface energies within 21% of measurement; compounds' are untested."}, "notes": ["The surface stress is rough: in our test on one face of a metal, it went from 0.8 to 1.9 N/m with the mesh and the thickness.", "The cut breaks 14.5 La–In (3.71 Å), 14.5 La–La (3.71 Å) and 3.6 La–C (2.63 Å) bonds per nm², for the two new faces together.", "The slab's two sides differ, so its energy and stress are their means, and any pair of numbers is in the order of the terminations.", "The slab is bare and stoichiometric. A learned potential (PET-OMat) chose its cut and starting positions, from which r²SCAN relaxed it, with its middle held. A reconstruction may have been missed, and no other thickness was tried."], "values": {"mean_surface_energy_J_per_m2": 0.76, "work_function_eV": [2.88, 2.79], "mean_tensile_surface_stress_averaged_over_directions_N_per_m": 1.2, "outer_atoms_move_out_from_slab_middle_A": [{"La": -0.06, "In": -0.44}, {"La": 0.07, "C": -0.14}]}, "structure": {"cell": {"a": 5.252}, "sites": [["La", "3c", 0, 0.5, 0.5], ["In", "1a", 0, 0, 0], ["C", "1b", 0.5, 0.5, 0.5]], "relaxed_in": "r²SCAN", "starting_structure": "a calculated one from the Materials Project", "slab": {"atoms": 15, "thickness_A": 15.8, "surface_cell": {"a": 5.25, "b": 5.25, "gamma": 90.0}}}, "ground_state": {"method": "r²SCAN", "program": "dft", "energy_above_hull_meV_per_atom": 6, "magnetic_order": "none"}, "run_times": {"this_property": ["The learned potential PET-OMat, first guess at the structure, which DFT may not use (5 atoms): 10 s on 4 vCPUs (AMD EPYC).", "The learned potential PET-OMat, screening and relaxations of candidate slabs, 3 runs (at most 112 atoms): from 51 s (1 face) to 2.4 min (7 faces) on 16 vCPUs, summing to 4.3 min.", "r²SCAN relaxation in a fixed cell, 4 runs (cell with vacuum): from 14 s (15 atoms, 49 k-points, 5 steps) to 2.0 min (50 atoms, 15 k-points, 14 steps) on 16 vCPUs, summing to 3.4 min.", "r²SCAN single point, 5 runs: from 13 s (15 atoms, 121 k-points, cell with vacuum) to 2.5 min (50 atoms, 40 k-points, cell with vacuum) on 16 vCPUs, summing to 6.6 min.", "r²SCAN single point, 3 runs (5 atoms): from 27 s (1,573 k-points) to 75 s (1,584 k-points) on 4 vCPUs (Intel Xeon), summing to 2.9 min.", "Together these used 4.0 vCPU-hours.", "These runs were for 4 cuts of its faces together."]}}